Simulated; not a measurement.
{"formula": "K2HfTe3O12", "space_group": "R-3m", "property": "effective masses", "method": {"name": "r²SCAN without spin–orbit coupling or phonons, as the bare bands' conductivity masses, averaged over each edge's carriers at 300 K", "program": "The DFT code and BoltzTraP2 26.3.1", "known_error": "In our tests against HSE06 with spin–orbit coupling, r²SCAN's mean masses were 8% off for the electrons of 12 semiconductors and 13% off for the holes of nine, which were mostly too light."}, "notes": ["A carrier's mass is the harmonic mean over directions.", "The distance to the next band is the least at one k-point, among the states within 0.1 eV of the edge.", "Coordinates of k are in the reciprocal axes of the conventional cell.", "The remaining notes are on the crystal's structure and ground state.", "The gap in r²SCAN is typically 20 to 30% too narrow, by our tests."], "structure": {"cell": {"a": 7.213, "c": 17.996}, "sites": [["K", "6c", 0, 0, 0.3717], ["Hf", "3a", 0, 0, 0], ["Te", "9d", 0.5, 0, 0.5], ["O", "18h", 0.1318, 0.8682, 0.1883], ["O", "18h", 0.1352, 0.8648, 0.9349]], "relaxed_in": "r²SCAN", "starting_structure": "a calculated one from the Alexandria database"}, "values": {"electron_mass_mₑ": 0.43, "electron_masses_by_direction_mₑ": {"in the ab plane": 0.45, "along c": 0.39}, "electron_density_of_states_mass_mₑ": 0.42, "effective_density_of_conduction_states_at_300_K_per_cm3": 6.8e+18, "conduction_bottom_at": "Γ", "distance_to_the_next_conduction_band_eV": 3.14, "hole_mass_mₑ": 3.0, "hole_masses_by_direction_mₑ": {"in the ab plane": 6.0, "along c": 1.5}, "hole_density_of_states_mass_mₑ": 8.8, "effective_density_of_valence_states_at_300_K_per_cm3": 6.5e+20, "valence_top_at": "near k = (0.2, 0, 1.4)", "distance_to_the_next_valence_band_eV": 0.0}, "ground_state": {"method": "r²SCAN", "program": "dft", "energy_above_hull_meV_per_atom": 0, "magnetic_order": "none"}, "run_times": {"this_property": ["r²SCAN single point with band energies, 2 runs (18 atoms, 50 k-points): 11 s (bands at 1 k-point) and 21 s (bands at 32 k-points) on 4 vCPUs (Intel Xeon).", "r²SCAN single point with band energies, 5 runs (18 atoms, 50 k-points): from 12 s (bands at 196 k-points) to 69 s (bands at 257 k-points) on 16 vCPUs, summing to 2.5 min.", "BoltzTraP2, band interpolation and Boltzmann transport (18 atoms, 5 bands, 491 irreducible k-points): 15 s on 4 vCPUs (AMD EPYC).", "Together these used 44 vCPU-minutes."]}}